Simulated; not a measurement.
{"formula": "Cu2PaF8", "space_group": "Fmm2", "property": "magnetic ground state among collinear orders", "method": {"name": "r²SCAN+U (U = 3 eV on Cu)", "program": "dft", "known_error": "It can choose the wrong order, or give one to a crystal that really has none, and on three antiferromagnets of divalent Cu in our tests, r²SCAN with a U made the strongest coupling 1.3 to 1.9 times the measured one."}, "notes": ["The moments are spins alone, and a site's is that within a sphere whose radius is about 0.4 of its atom's shortest bond.", "A label such as Cu2 counts that element's sites, in the structure's order.", "The values with spin–orbit coupling rest on a further run, with no atom moved and the spins started along c. All the others leave it out.", "Few compounds of Pa have been made, so a missing competing phase is likelier than usual.", "In our tests on five chlorides and bromides, the gap in r²SCAN with a U was up to 1.5 eV too narrow. We have tested no fluoride, whose gap may be several eV too narrow.", "With a U, an order of the d orbitals can distort a crystal far more than it really does."], "caution": "Some of these results are doubtful; see the notes after them.", "values": {"magnetic_order": "ferromagnetic", "kind_of_order_is_decided_in_this_method": false, "net_moment_μB_per_formula_unit": 1.0, "magnetisation_T": 0.082, "site_moments_μB": {"Cu2": 0.59, "Cu1": 0.28, "F3": 0.05}, "with_spin_orbit": {"sizes_of_spin_moments_μB": {"Cu": {"from": 0.28, "to": 0.58}}, "net_spin_moment_μB_per_formula_unit": 1.0}, "without_it_on_the_same_k_points": {"sizes_of_spin_moments_μB": {"Cu": {"from": 0.28, "to": 0.59}}, "net_spin_moment_μB_per_formula_unit": 1.0}, "list_of_orders_from_another_structure_or_filling": [{"order": "parallel spins", "energy_meV_per_magnetic_atom": 0}, {"order": "spins opposed in half of the Cu–Cu pairs at 3.89 Å, all at 3.98 Å and all at 5.11 Å", "energy_meV_per_magnetic_atom": 2.9}, {"order": "spins opposed in half of the Cu–Cu pairs at 3.89 Å, all at 3.98 Å and half at 5.11 Å", "energy_meV_per_magnetic_atom": 3.5}, {"order": "spins opposed in half of the Cu–Cu pairs at 3.89 Å, none at 3.98 Å and half at 5.11 Å", "energy_meV_per_magnetic_atom": 3.6}]}, "structure": {"cell": {"a": 6.919, "b": 7.538, "c": 10.898}, "sites": [["Cu", "4a", 0, 0, 0], ["Cu", "4a", 0, 0, 0.3578], ["Pa", "4a", 0, 0, 0.6722], ["F", "8c", 0, 0.1803, 0.8285], ["F", "8c", 0, 0.2425, 0.092], ["F", "8d", 0.1965, 0, 0.4886], ["F", "8d", 0.1984, 0, 0.2278]], "relaxed_in": "r²SCAN+U (U = 3 eV on Cu)", "starting_structure": "a calculated one from the Open Quantum Materials Database"}, "ground_state": {"method": "r²SCAN+U", "program": "dft", "energy_above_hull_meV_per_atom": 32}, "notes_on_the_results": {"notes": ["By their coarse meshes of k-points, the list's energies can be several meV off.", "The runs in the list of orders had another structure, spin state or filling of the orbitals than the ground state, so their energies don't measure the coupling of its spins.", "The crystal's relaxation began in space group I-4 with 11 atoms in the primitive cell, and didn't keep that symmetry.", "The lowest calculated mixture of competing phases rests on the fitted energy of Cu, with which that metal's compounds are usually off by 0.1 eV for each of its atoms, and seldom by over 0.3. Alloys and other metal-rich compounds of Cu are left out in r²SCAN+U, and one of them might lower the mixture.", "The magnetic order is undecided, since the lowest states are too close to rank with confidence. One of them has opposed spins and no net moment, and the values are for another.", "This is the lowest state found from nine collinear starts. The list's distances and energies, per magnetic atom, are from rougher runs with fewer k-points, on the structure to which parallel spins first relaxed. With the two compared states relaxed and with the full k-points, the best other state (spins opposed in half of the pairs at 3.89 Å, none at 3.98 Å and all at 5.11 Å) lies 0.1 meV per magnetic atom higher. The list leaves out the state without moments, which lies at +632. The atoms that count as magnetic here are half of the Cu.", "Parallel spins gain 141 meV per magnetic atom by a distortion that changes the crystal's symmetry, to which an opposed order led, and the comparison allows for that.", "The electrons with a U may settle in several states, and this is the lowest that a search found in this cell. The orbitals with a U have less symmetry than the starting structure, and the atoms were free to follow."]}}